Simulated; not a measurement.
{"film": "Ni", "face": "Ni(111)", "precursor": "Ni(acac)2", "co_reactants": ["Al(CH3)3"], "abbreviations": {"Hacac": "acetylacetone (enol), C5H8O2", "acac": "acetylacetonate, C5H7O2"}, "about": "A calculated cycle of thermal atomic layer deposition (ALD), in growth on one face of the film itself, so it says nothing of nucleation on another material. Its values are calculated, and use a measurement only where they say so. The precursor and the process may never have been tried, and volatility wasn't calculated. * marks an adsorbed species, (g) a gas and (s) a solid. Formulas show which atoms are joined, and no multiple bonds.", "caveat": "In rev-vdW-DF2's tests of this slab with Cl, CO and an adatom, a finer k-mesh than the energies' moved an energy of adsorption by up to 0.01 eV (0.8%), a wider cell (where the site was the same) by 0.007 eV (0.4%), and more held layers by 0.01 eV (0.6%), where the percentages are of those energies' mean size. r²SCAN+rVV10 makes the clean slab a stronger magnet than rev-vdW-DF2 does (0.81 μB an atom against 0.65), and can stand apart on it: counted from CH₄ and H₂, it puts a C atom 0.48 eV higher, against at most 0.13 on the pure metals without spin.", "series": ["Thermal ALD on Ni(111) with Al(CH3)3, in which the metal's precursor changes", "Thermal ALD on Ni(111) from Ni(acac)2, in which the co-reactant changes", "Thermal ALD from Ni(acac)2 and Al(CH3)3, in which the film or its face changes"], "conditions": "Ni(acac)2 at 10 Pa for 2 s, then Al(CH3)3 at 100 Pa for 10 s, each followed by 5 s in vacuum. Single Al(CH3)3 units are in equilibrium with larger molecules, which are taken to land as such units with no barrier.", "method": {"slab": "The slab was cut from the crystal at rev-vdW-DF2's lattice (a = 3.497 Å), and is 6.1 Å thick, with its lowest 50% of atoms held. It's a magnet in rev-vdW-DF2, with up to 0.7 μB on an atom, and the learned potentials that proposed its structures take no spin.", "dft": "Plane-wave PAW DFT in our DFT code. Each adsorbed fragment and each step was calculated alone on a slab about 11 to 14 Å wide. Learned potentials proposed poses and paths, and rev-vdW-DF2 gave the structures and the adsorbates' harmonic vibrations. r²SCAN+rVV10, optB88-vdW and RPBE are single points on those. optB88-vdW is close kin to rev-vdW-DF2, so their agreement shows little. RPBE has no dispersion, and can leave a molecule unbound on those structures, which acts as a false barrier to its landing, so its kinetics means little for bulky precursors.", "network": "The steps were listed by rule: the loss of each ligand, the scissions of small fragments, chosen transfers of H and of ligands, and the ways to volatile products. A step outside that list may be faster. A metal complex or silane that any of our cycles doses is taken only in the pose in which it lands, even where a step makes it on the face. Some have a form that is lower by 0.2 to about 2 eV, so such a step can be far too slow. A larger ligand breaks down only by the one or two routes that a rough search with the learned potential PET-MAD found easiest, and takes H in one order. That choice matters: for one Ru precursor, adding other cycles' carbon fragments cut the growth 7 to 600 times, and the precursor's own deposition thousands of times. The co-reactant by itself runs on all this cycle's steps, which depend on the precursor's ligands, so its own deposit, and whether growth counts as self-limited, can differ greatly between cycles on one face.", "rates": "Harmonic transition-state theory, on the adsorbates' own modes less a saddle's lowest, with those under 50 cm⁻¹ raised to that, and ideal gases with their full entropy. There's no tunnelling, and equivalent paths count once. Diffusion and a molecule's landing in its adsorbed state are assumed to have no barrier. An atom joins or leaves a solid, with no barrier, as a bare adatom. On a flat face a lone one usually lies well above the solid, so the last ligand may leave more easily at a real step or island. A metal atom can also do so with one of the face's O, as at a kink, and in a further run with one halogen. Either can give etching, which may or may not be real. Where DFT's layers of a compound film's own elements, or of Al or Zn, gather into islands, atoms also pass straight between those and the solids, which can speed etching as well as growth, though a step's values are a lone adatom's. Other atoms first have to leave theirs.", "simulation": "Our own mean-field rate equations, with 15 sites a nm² and nothing fitted to measurements, ran from the clean face for up to 100 cycles. Residues can go on building up for thousands, so even a growth that isn't marked as still changing may later fall, or stop. By-products never return, one with a metal, Si or B but no C or H leaves no faster than its vapour pressure in that functional allows (where it isn't also a reactant, and the calculated solids and 100 Pa of O2 can make it up; RPBE's is often many powers of ten above the others', and can give false etching), and the face keeps its structure. In a cycle, residues stay on top and block the face, and a solid that their chemical potentials favour is only noted. The precursor was also run by itself, on the steps that all its cycles on this face share, and once more with its metal's carbides, nitrides, oxides and phosphides free to grow and one atomic layer of the film within reach. Any carbon of its own can also become graphite, with no barrier, in a third such run, and in no other. In those three its own O, and its N except on a nitride, are crowded as its other fragments are. No other solid has a surface of its own, so the model can miss the growth of an oxide that ends a real window. The cycles ended sooner only where they repeated exactly, or were very slow to integrate. Any others are marked as still changing if their deposit varied by over 5% plus 0.005 atoms a nm² in the last 30, unless they swing. A swing's mean can depend on the time steps. Bare foreign adatoms that are under 1e-20 a site name no solid, unless the face also holds islands of them, or bare carbon chains.", "crowding": "A fragment's binding weakens as in DFT's layers of it, or of one with the same two or more atoms other than H, and steeply beyond the densest, which a small cell can make too sharp for a large ligand. Any other, and NH3, is raised by the layer's spreading pressure times its van der Waals footprint, and if it's volatile by at most its binding. Any attraction in DFT's layers is left out, unless single atoms gather into islands. A gas with a calculated vapour pressure counts as volatile above 1e-4 Pa, a sharp switch that can itself start or stop the growth. Only this cycle's own layers lend their curves, so another cycle on this face may crowd the same fragment differently. A molecule that may lie on top of the layer takes almost no room, so one that evaporates slowly can pile up past a layer. A metal complex's saddle is raised as its reactants are, and any other by the mean of its two sides. There are no hydrogen bonds between unlike species, so NH3 and H2O are hindered too much. In 5678 of our rev-vdW-DF2 calculations of a fragment or a saddle in a layer of another, made after this rule was chosen, the mean rise was 0.52 eV, and 0.80 eV by this rule, whose mean error was 0.50 eV (77% of the rises' mean size). 40% of those layers were of O, CO, Cl or F, and 75% on pure metals. A full layer can jam, since a step's products need their whole size in it, which can give a false lack of growth. Growth can be very sensitive to those sizes: making one residue 7% smaller cut one cycle's a hundredfold, and giving fragments that differ only in H their own sizes, in place of one, moved some onsets by over 200 K, in several functionals alike. The model also assumes that H crowds only H, that bare metal atoms crowd only each other, that a co-reactant's own O, N, halogen, Si, B, Al or Zn species crowd only each other (but for O beside a halide or oxide precursor), and that all the rest crowd each other. In DFT's layers those groups do crowd each other. The assumption stands in for a real layer's defects and for reactions on top of it, so the groups' amounts can add up to more than a real face holds. One further run has a single group. Where a layer was calculated in two cells, and its lone fragment binds more strongly in the wider one than in the narrower, that gain is left out, as is any smaller repulsion."}, "checks_against_measurements": ["This model missed our pass mark against published processes (70% of each outcome right, and temperatures within 50 K, better than guessing their median and 75% in order). So did an earlier version, whose cases guided its changes. It ran at its own doses, on flat faces, and is fitted to no case, but wasn't built blind to any. Growth counted, self-limited or not, at any temperature that the paper tried, unless one foreign solid stayed favoured. The figures are rev-vdW-DF2's. Its new cases are too few for a pass. Of 6 processes that grew the metal, it grew it in 3, but all of those are just old cases with one more dose. In 6 that grew an oxide or a nitride, it grew no metal, but nothing else either. For 7 precursors, its temperatures of decomposition were a mean 219 K from the published ones (42% of the absolute temperature; +162 K with its sign), or 120 K (23%; +40 K) if their carbon can become graphite, against 85 K for guessing their median. Many of the published ones are only upper bounds, and one is disputed. On the old cases, which are no test of the changes, it grew the metal in 19 of the 24 that did (RPBE in 4, and rev-vdW-DF2 in 2 if every adsorbate crowds every other), and wrongly in 3 of the 11 that didn't. It was off by 78 K (16%; +58 K) in 18 lowest reported temperatures of growth, against 47 K for guessing, and by 267 K (50%; +255 K) in 8 of decomposition, or 126 K (24%; +37 K) with graphite, against 86 K. Temperatures outside 50 to 650 °C count as those ends, and without graphite 9 of the 15 precursors didn't decompose below 650 °C. Most of the processes that grew the metal burn the ligands of Ru, Rh or Ir, and none confirms the model's growth from a chloride, or of a silicide or an aluminide.", "The model also missed our pass mark on published processes for Co, Cu, Ni, Pt, W and four nitrides, with no silicide or aluminide among them. They were listed beforehand, but the model was then changed after runs on closely related cycles, and a few weren't calculated. In rev-vdW-DF2 it grew the metal in 13 of 15 that did (7 if every adsorbate crowds every other, and 4 in RPBE), though two of those were only a Cu precursor's own decomposition. The count stayed at 13 until more of nitrogen's steps were added, which made it 14, but that came after these results had been seen, so the gain is no test. It grew the metal in just 2 of 12 more that had been set aside as poorer tests. It grew a conducting nitride in 2 of 10 that did, and only from 450 °C. Of 28 that gave an oxide, another nitride or nothing, it wrongly grew the conductor in 11 (4 with that crowding), and nothing in 14. With O₂ or O₃ as the only co-reactant, all 12 processes of Co, Cu, Ni and W really gave oxides, but it gave the metal in 7. It was off by a mean 122 K (23% of the absolute temperature; +89 K with its sign) in 11 lowest reported temperatures of growth, most of all on the nitrides, against 79 K for guessing their median. In 11 temperatures of decomposition, many only bounds and none on Cu or Ni, it was off by 264 K (51%; +264 K), or 135 K (26%; +84 K) with graphite, against 66 K. Those figures count as 650 °C the 2 that didn't grow below that, and the 7 that didn't decompose (1 with graphite).", "Against the tabulated enthalpies of 26 whole reactions of 12 precursors (halides, carbonyls and RuO₄), for each molecule of precursor, the mean absolute error was 1.57 eV (47% of the mean size) in rev-vdW-DF2, 1.59 (47%) in r²SCAN+rVV10, 1.94 (57%) in optB88-vdW and 1.76 (52%) in RPBE. Every one was too far uphill in every method, so the methods' spread doesn't show this error. VASP repeated three of them in all but RPBE, and was a further 0.05 to 0.36 eV uphill (2% to 13% of the error). In rev-vdW-DF2, 93 differences between them of over 0.3 eV (5.1 on average) were 15% off, and 95% had the right sign. So rev-vdW-DF2 missed our pass mark (0.5 eV and 15%). For 3 that burn two precursors' ligands, the mean absolute error was 5.53 eV (8.9% of the mean size) in rev-vdW-DF2, 4.46 (7.1%) in r²SCAN+rVV10, 5.67 (9.1%) in optB88-vdW and 4.88 (7.8%) in RPBE. So rev-vdW-DF2 missed our pass mark (the same).", "Against 15 barriers of small molecules on Ru, Rh, Ir and NiAl, derived from measurements (three are those of functionals that match molecular beams, one of them RPBE), the mean absolute error was 0.41 eV (46% of the mean size) in rev-vdW-DF2, 0.50 (55%) in r²SCAN+rVV10, 0.35 (39%) in optB88-vdW and 0.16 (18%) in RPBE. On average rev-vdW-DF2 put the 7 from the gas 0.56 eV (77%) too low, the 5 splittings on the surface 0.29 eV (31%) too low and the 3 recombinations 0.28 eV (22%) too high. In rev-vdW-DF2, 29 differences between them of over 0.2 eV (0.87 on average) were 58% off, and 86% had the right sign. So rev-vdW-DF2 missed our pass mark (0.2 eV and 25%, with differences under 50% off and 85% right in sign). RPBE met it. Trends between faces are barely tested. No measured case had a halogen, a precursor or a large ligand, or was on Mo or a silicide.", "Against 9 binding energies of H, O and small molecules on Ru, Rh and Ir, derived from measurements, the mean absolute error was 0.33 eV (29% of the mean size) in rev-vdW-DF2, 0.49 (43%) in r²SCAN+rVV10, 0.33 (29%) in optB88-vdW and 0.29 (25%) in RPBE. In rev-vdW-DF2, all of them were too strong. RPBE's error is mostly that of NH₃ and two alkanes, which it binds too weakly or not at all. In rev-vdW-DF2, 7 differences between them of over 0.2 eV (0.61 on average) were 25% off, and 100% had the right sign. So rev-vdW-DF2 missed our pass mark (0.2 eV and 25%, with differences under 50% off and 85% right in sign). Trends between faces are barely tested. No measured case had a halogen, a precursor or a large ligand, or was on Mo or a compound."], "this_network": {"fragments": 55, "steps": {"with a saddle": 80, "with no saddle on their lowest proposed path": 2}, "layers": 13}, "how_steps_are_given": "Each functional's list is the reaction energy and the barrier (electronic, in eV), and log10 of the rate constant per second at 200, 300 and 400 °C. All are for the bare face, and count from reactants that lie apart, so crowding changes them. A rate is the constant times each reactant's coverage, and a landing's is for one site at its dose's pressure. The bonds and the prefactor are rev-vdW-DF2's, and the prefactor goes with the electronic barrier at 300 °C. The lists of fastest steps rank only scissions, chosen transfers and desorption, and not additions or most other reverse steps, which may be faster.", "cycle": {"simulation": "rev-vdW-DF2's at 400 °C", "outcome": "the cycles deposit an excess of the co-reactant's metal, with solid C favoured; the co-reactant by itself, from the clean face, goes on depositing its own metal", "route": "A closed route for one unit of film, which doesn't run at any useful rate. It's pieced together from the commonest steps in any of that simulation's cycles, with a preference for taking up a co-reactant and for ordinary by-products.", "net": {"reaction": "Ni(acac)2(g) + 4/3 Al(CH3)3(g) → Ni(s) + 4/3 Al(acac)(CH3)2(g) + 2/3 CH3C(CH2)OH(g) + 7/6 C2H4(g) + 1/3 CO2(g)", "electronic energy, and free energy at 200, 300 and 400 °C with each gas at 1 bar, in eV": {"rev-vdW-DF2": [-1.96, -2.73, -2.88, -3.03], "r²SCAN+rVV10": [-1.85, -2.61, -2.77, -2.92], "optB88-vdW": [-1.94, -2.71, -2.86, -3.01], "RPBE": [-1.96, -2.72, -2.88, -3.03]}, "agreement": "The functionals agree on the sign at 300 °C, where they differ by up to 0.11 eV, or 4% of its mean size.", "by_other_methods": {"about": "Enthalpy at 298 K, partly from measurement. The gases and the solid's free atoms are in each method, in Gaussians, with rev-vdW-DF2's vibrations. The atoms condense by their elements' measured enthalpies of sublimation (CRC Handbook, 2000), and a compound forms from its elements in rev-vdW-DF2. It has no spin–orbit coupling, whose lowering of a heavy atom would put deposition further downhill. No rate or simulation uses it. Against the tabulated enthalpies of 12 reductions of gaseous halides and oxides by H₂, the mean absolute error was 0.46 eV (20% of the mean size) in ωB97M-V, 0.55 (23%) in ωB97M(2) and 0.35 (15%) in CCSD(T). So ωB97M-V missed our pass mark (0.5 eV and 15%). On the 26 reactions by which the slabs' methods were checked, the mean absolute error was 0.72 eV (21% of the mean size) in ωB97M-V, 0.85 (25%) in ωB97M(2) and 0.32 (9.4%) in CCSD(T). On the 3 that burn ligands, the mean absolute error was 1.68 eV (2.7% of the mean size) in ωB97M-V, 1.68 (2.7%) in ωB97M(2) and 0.32 (2.1%) in CCSD(T) (on the 1 that gave a value). No scored case had Rh or Ir. The double hybrid ωB97M(2) can break down on Ni and Co complexes: it gives 4.0 eV for Ni(CO)4 → Ni + 4 CO, over twice CCSD(T)'s 1.9. No scored case had Co.", "enthalpy_at_25_°C_eV": {"CCSD(T)": -2.02, "ωB97M-V": -2.38, "ωB97M(2)": -1.65}}}, "doses": [{"dose": "Ni(acac)2", "sum": "7/5 Al(s) + Ni(acac)2(g) → Ni(s) + 4/3 Al(acac)* + 1/15 Al(CH3)* + 2/3 CH3C(CH2)OH(g) + 1/3 CO2(g) + 7/15 CHC*", "steps": [{"step": "Ni(acac)2(g) → Ni(acac)2*", "rev-vdW-DF2": [-2.17, 0.0, 3.7, 3.7, 3.6], "r²SCAN+rVV10": [-2.93, 0.0, 3.7, 3.7, 3.6], "optB88-vdW": [-2.18, 0.0, 3.7, 3.7, 3.6], "RPBE": [1.53, 1.53, -20.2, -17.4, -15.4]}, {"step": "Ni(acac)2* → Ni(acac)* + acac*", "note": "Its lowest proposed path only rose, with no saddle, so the barrier is a lower bound for that path.", "rev-vdW-DF2": [0.31, 0.6, 7.4, 8.6, 9.4], "r²SCAN+rVV10": [0.21, 0.39, 9.7, 10.5, 11.1], "optB88-vdW": [0.26, 0.52, 8.3, 9.3, 10.0], "RPBE": [-0.87, 0.25, 11.2, 11.7, 12.1], "log10_prefactor": 13.9}, {"step": "Ni(acac)* → Ni(CH3C(O)CHC(CH2)O)* + H*", "rev-vdW-DF2": [-0.26, 0.46, 8.8, 9.4, 9.8], "r²SCAN+rVV10": [-0.41, 0.36, 9.8, 10.2, 10.5], "optB88-vdW": [-0.16, 0.6, 7.3, 8.1, 8.7], "RPBE": [0.6, 1.32, -0.3, 1.8, 3.3], "bonds_at_the_saddle": "C–H 1.45 Å", "log10_prefactor": 13.4}, {"step": "Ni(CH3C(O)CHC(CH2)O)* → Ni* + CH3C(O)CHC(CH2)O*", "rev-vdW-DF2": [0.57, 0.85, 4.1, 5.7, 6.8], "r²SCAN+rVV10": [0.6, 0.94, 3.2, 4.9, 6.1], "optB88-vdW": [0.65, 0.84, 4.2, 5.8, 6.8], "RPBE": [0.79, 0.92, 3.3, 5.0, 6.2], "bonds_at_the_saddle": "Ni–O 2.52 Å", "log10_prefactor": 13.1}, {"step": "CH3C(O)CHC(CH2)O* → CH2C(O)CHC(CH2)O* + H*", "times": "2/3", "rev-vdW-DF2": [-0.03, 0.59, 7.7, 8.6, 9.2], "r²SCAN+rVV10": [-0.01, 0.77, 5.8, 7.0, 7.9], "optB88-vdW": [0.06, 0.66, 7.0, 8.0, 8.7], "RPBE": [0.25, 0.73, 6.3, 7.4, 8.2], "bonds_at_the_saddle": "C–H 1.47 Å", "log10_prefactor": 13.8}, {"step": "CH2C(O)CHC(CH2)O* → CH2C(O)CHCO* + CH2*", "times": "2/3", "rev-vdW-DF2": [0.37, 0.98, 4.1, 5.8, 7.0], "r²SCAN+rVV10": [0.48, 1.06, 3.2, 5.1, 6.4], "optB88-vdW": [0.49, 1.02, 3.7, 5.4, 6.7], "RPBE": [0.43, 0.96, 4.3, 5.9, 7.1], "bonds_at_the_saddle": "C–C 2.04 Å", "log10_prefactor": 14.4}, {"step": "CH2C(O)CHCO* → CH2C(CH)O* + CO*", "times": "2/3", "rev-vdW-DF2": [-0.39, 0.61, 7.4, 8.5, 9.2], "r²SCAN+rVV10": [-0.12, 0.84, 4.9, 6.4, 7.5], "optB88-vdW": [-0.4, 0.62, 7.3, 8.4, 9.2], "RPBE": [-0.54, 0.52, 8.3, 9.2, 9.9], "bonds_at_the_saddle": "C–C 1.86 Å", "log10_prefactor": 13.8}, {"step": "CO* → C* + O*", "times": "1/3", "rev-vdW-DF2": [1.17, 2.83, -17.4, -12.2, -8.6], "r²SCAN+rVV10": [1.05, 2.79, -17.0, -11.9, -8.3], "optB88-vdW": [1.19, 2.84, -17.6, -12.3, -8.7], "RPBE": [1.51, 3.11, -20.4, -14.7, -10.7], "bonds_at_the_saddle": "C–O 1.83 Å", "log10_prefactor": 12.7}, {"step": "CO* + O* → CO2*", "times": "1/3", "rev-vdW-DF2": [1.13, 1.62, -3.8, -0.8, 1.4], "r²SCAN+rVV10": [1.22, 1.52, -2.7, 0.1, 2.1], "optB88-vdW": [1.07, 1.62, -3.7, -0.7, 1.4], "RPBE": [0.49, 1.59, -3.4, -0.5, 1.6], "bonds_at_the_saddle": "O–C 1.59 Å", "log10_prefactor": 13.5}, {"step": "CO2* → CO2(g)", "times": "1/3", "rev-vdW-DF2": [0.15, 0.15, 12.5, 12.6, 12.7], "r²SCAN+rVV10": [0.22, 0.22, 11.8, 12.0, 12.2], "optB88-vdW": [0.21, 0.21, 11.9, 12.1, 12.3], "RPBE": [-0.08, 0.0, 13.0, 13.1, 13.1], "log10_prefactor": 14.0}, {"step": "CH2* → CH* + H*", "times": "3/5", "rev-vdW-DF2": [-0.38, 0.29, 10.8, 11.2, 11.5], "r²SCAN+rVV10": [-0.29, 0.35, 10.0, 10.6, 11.0], "optB88-vdW": [-0.36, 0.31, 10.5, 10.9, 11.3], "RPBE": [-0.33, 0.32, 10.4, 10.9, 11.3], "bonds_at_the_saddle": "C–H 1.67 Å", "log10_prefactor": 13.7}, {"step": "Al(s) → Al*", "times": "7/5", "reaction_energy_eV": {"rev-vdW-DF2": -0.64, "r²SCAN+rVV10": -0.38, "optB88-vdW": -0.73, "RPBE": -0.31}}, {"step": "CH* → C* + H*", "times": "2/15", "rev-vdW-DF2": [0.43, 1.3, 0.7, 3.0, 4.5], "r²SCAN+rVV10": [0.42, 1.27, 1.0, 3.2, 4.7], "optB88-vdW": [0.48, 1.36, 0.1, 2.5, 4.1], "RPBE": [0.58, 1.43, -0.7, 1.8, 3.5], "bonds_at_the_saddle": "C–H 1.73 Å", "log10_prefactor": 14.4}, {"step": "CH3C(O)CHC(CH2)O* + H* → acac*", "times": "1/3", "rev-vdW-DF2": [0.05, 0.77, 5.5, 7.0, 8.0], "r²SCAN+rVV10": [0.11, 0.97, 3.4, 5.2, 6.5], "optB88-vdW": [0.0, 0.74, 5.8, 7.2, 8.2], "RPBE": [-0.05, 0.61, 7.2, 8.4, 9.2], "bonds_at_the_saddle": "C–H 1.47 Å", "log10_prefactor": 13.7}, {"step": "Al* + acac* → Al(acac)*", "times": "4/3", "rev-vdW-DF2": [-1.46, 0.25, 10.6, 11.1, 11.4], "r²SCAN+rVV10": [-1.16, 0.47, 8.3, 9.2, 9.8], "optB88-vdW": [-1.62, 0.24, 10.7, 11.2, 11.5], "RPBE": [-2.59, 0.32, 9.9, 10.5, 10.9], "bonds_at_the_saddle": "Al–O 2.70 Å", "log10_prefactor": 13.3}, {"step": "CH2C(CH)O* + H* → CH2C(CH)OH*", "times": "2/3", "rev-vdW-DF2": [-0.1, 0.86, 4.8, 6.3, 7.4], "r²SCAN+rVV10": [0.03, 0.98, 3.5, 5.3, 6.5], "optB88-vdW": [-0.05, 0.92, 4.2, 5.9, 7.0], "RPBE": [-0.28, 0.79, 5.6, 7.0, 8.0], "bonds_at_the_saddle": "O–H 1.39 Å", "log10_prefactor": 13.9}, {"step": "CH2C(CH)OH* + H* → CH3C(CH)OH*", "times": "2/3", "rev-vdW-DF2": [0.13, 0.78, 4.8, 6.3, 7.4], "r²SCAN+rVV10": [0.21, 0.93, 3.3, 5.0, 6.3], "optB88-vdW": [0.02, 0.76, 5.0, 6.5, 7.5], "RPBE": [-0.23, 0.7, 5.7, 7.0, 8.0], "bonds_at_the_saddle": "C–H 1.50 Å", "log10_prefactor": 13.2}, {"step": "CH3C(CH)OH* + H* → CH3C(CH2)OH*", "times": "2/3", "rev-vdW-DF2": [0.17, 0.68, 5.3, 6.6, 7.6], "r²SCAN+rVV10": [0.15, 0.56, 6.6, 7.7, 8.4], "optB88-vdW": [0.12, 0.68, 5.3, 6.6, 7.5], "RPBE": [0.2, 0.87, 3.3, 4.9, 6.1], "bonds_at_the_saddle": "C–H 1.71 Å", "log10_prefactor": 12.6}, {"step": "CH3C(CH2)OH* → CH3C(CH2)OH(g)", "times": "2/3", "rev-vdW-DF2": [1.12, 1.12, 5.6, 7.7, 9.1], "r²SCAN+rVV10": [1.28, 1.28, 3.9, 6.2, 7.8], "optB88-vdW": [1.05, 1.05, 6.3, 8.2, 9.6], "RPBE": [-0.07, 0.0, 13.0, 13.1, 13.1], "log10_prefactor": 17.5}, {"step": "CH2* + H* → CH3*", "times": "1/15", "rev-vdW-DF2": [-0.02, 0.63, 6.8, 8.0, 8.9], "r²SCAN+rVV10": [-0.12, 0.62, 6.9, 8.1, 8.9], "optB88-vdW": [-0.07, 0.63, 6.8, 8.0, 8.9], "RPBE": [-0.12, 0.61, 7.0, 8.2, 9.0], "bonds_at_the_saddle": "C–H 1.74 Å", "log10_prefactor": 13.5}, {"step": "Al* + CH3* → Al(CH3)*", "times": "1/15", "rev-vdW-DF2": [-0.59, 0.67, 6.0, 7.3, 8.2], "r²SCAN+rVV10": [-0.6, 0.74, 5.3, 6.7, 7.7], "optB88-vdW": [-0.68, 0.6, 6.8, 8.0, 8.8], "RPBE": [-1.1, 0.47, 8.2, 9.1, 9.7], "bonds_at_the_saddle": "Al–C 2.55 Å", "log10_prefactor": 13.2}, {"step": "CH* + C* → CHC*", "times": "7/15", "rev-vdW-DF2": [-0.44, 0.86, 4.0, 5.6, 6.8], "r²SCAN+rVV10": [-0.66, 0.85, 4.2, 5.8, 6.9], "optB88-vdW": [-0.42, 0.89, 3.8, 5.4, 6.6], "RPBE": [-0.5, 0.84, 4.2, 5.8, 6.9], "bonds_at_the_saddle": "C–C 1.96 Å", "log10_prefactor": 13.2}, {"step": "Ni* → Ni(s)", "reaction_energy_eV": {"rev-vdW-DF2": -1.17, "r²SCAN+rVV10": -1.26, "optB88-vdW": -1.11, "RPBE": -1.05}}]}, {"dose": "Al(CH3)3", "sum": "4/3 Al(acac)* + 4/3 Al(CH3)3(g) + 1/15 Al(CH3)* + 7/15 CHC* → 7/5 Al(s) + 4/3 Al(acac)(CH3)2(g) + 7/6 C2H4(g)", "steps": [{"step": "Al(CH3)3(g) → Al(CH3)3*", "times": "4/3", "rev-vdW-DF2": [-1.5, 0.0, 5.0, 4.9, 4.9], "r²SCAN+rVV10": [-1.72, 0.0, 5.0, 4.9, 4.9], "optB88-vdW": [-1.45, 0.0, 5.0, 4.9, 4.9], "RPBE": [-0.16, 0.0, 1.4, 1.3, 1.2]}, {"step": "Al(CH3)3* → Al(CH3)* + 2 CH3*, with no saddle by assumption", "times": "4/3", "note": "Many starts of Al(CH3)3* fell apart as they relaxed on the learned potential PET-MAD, so the simulation lets it split and rejoin with no saddle, beside any path that has one. DFT didn't test that.", "reaction_energy_eV": {"rev-vdW-DF2": -0.92, "r²SCAN+rVV10": -0.88, "optB88-vdW": -0.76, "RPBE": -0.72}}, {"step": "Al(CH3)* → Al* + CH3*", "times": "7/5", "rev-vdW-DF2": [0.59, 1.26, -1.0, 1.2, 2.8], "r²SCAN+rVV10": [0.6, 1.34, -1.9, 0.5, 2.2], "optB88-vdW": [0.68, 1.28, -1.2, 1.1, 2.7], "RPBE": [1.1, 1.57, -4.3, -1.5, 0.5], "bonds_at_the_saddle": "Al–C 2.55 Å", "log10_prefactor": 12.3}, {"step": "Al(acac)* + CH3* → Al(acac)(CH3)*", "times": "4/3", "rev-vdW-DF2": [-0.05, 0.85, 2.5, 4.0, 5.1], "r²SCAN+rVV10": [-0.26, 0.75, 3.5, 4.9, 5.8], "optB88-vdW": [-0.08, 0.85, 2.5, 4.0, 5.1], "RPBE": [0.65, 1.61, -5.6, -2.6, -0.6], "bonds_at_the_saddle": "Al–C 2.69 Å", "log10_prefactor": 11.5}, {"step": "Al(acac)(CH3)* + CH3* → Al(acac)(CH3)2*", "times": "4/3", "note": "Its top is the highest of several saddles.", "rev-vdW-DF2": [0.71, 0.86, 2.7, 4.4, 5.5], "r²SCAN+rVV10": [0.53, 0.74, 3.9, 5.3, 6.3], "optB88-vdW": [0.57, 0.78, 3.6, 5.1, 6.1], "RPBE": [0.55, 0.83, 3.0, 4.6, 5.7], "bonds_at_the_saddle": "Al–C 2.11 Å", "log10_prefactor": 11.9}, {"step": "Al(acac)(CH3)2* → Al(acac)(CH3)2(g)", "times": "4/3", "rev-vdW-DF2": [1.32, 1.32, 6.0, 8.5, 10.2], "r²SCAN+rVV10": [1.9, 1.9, -0.1, 3.4, 5.9], "optB88-vdW": [1.36, 1.36, 5.6, 8.2, 9.9], "RPBE": [-1.18, 0.0, 13.0, 13.1, 13.1], "log10_prefactor": 20.1}, {"step": "CH3* → CH2* + H*", "times": "7/5", "rev-vdW-DF2": [0.02, 0.65, 7.6, 8.6, 9.3], "r²SCAN+rVV10": [0.12, 0.74, 6.5, 7.7, 8.6], "optB88-vdW": [0.07, 0.69, 7.1, 8.2, 9.0], "RPBE": [0.12, 0.73, 6.7, 7.9, 8.7], "bonds_at_the_saddle": "C–H 1.74 Å", "log10_prefactor": 14.3}, {"step": "CH2* → CH* + H*", "times": "7/5", "values": "as above"}, {"step": "CHC* + H* → CH2C*", "times": "7/15", "rev-vdW-DF2": [0.03, 0.87, 3.9, 5.5, 6.7], "r²SCAN+rVV10": [0.11, 0.86, 4.0, 5.6, 6.7], "optB88-vdW": [-0.08, 0.89, 3.7, 5.4, 6.5], "RPBE": [-0.16, 0.84, 4.2, 5.8, 6.9], "bonds_at_the_saddle": "C–H 1.34 Å", "log10_prefactor": 13.2}, {"step": "CH2C* + H* → CH2CH*", "times": "7/15", "rev-vdW-DF2": [0.34, 0.65, 6.4, 7.6, 8.5], "r²SCAN+rVV10": [0.26, 0.61, 6.8, 8.0, 8.8], "optB88-vdW": [0.33, 0.66, 6.2, 7.5, 8.4], "RPBE": [0.3, 0.65, 6.4, 7.6, 8.5], "bonds_at_the_saddle": "C–H 1.67 Å", "log10_prefactor": 13.3}, {"step": "2 CH* → C2H2*", "times": "7/10", "rev-vdW-DF2": [-0.32, 0.75, 5.0, 6.5, 7.4], "r²SCAN+rVV10": [-0.52, 0.66, 6.0, 7.3, 8.1], "optB88-vdW": [-0.28, 0.78, 4.6, 6.1, 7.2], "RPBE": [-0.31, 0.78, 4.7, 6.2, 7.2], "bonds_at_the_saddle": "C–C 1.90 Å", "log10_prefactor": 13.0}, {"step": "C2H2* + H* → CH2CH*", "times": "7/10", "rev-vdW-DF2": [0.68, 0.93, 3.0, 4.7, 6.0], "r²SCAN+rVV10": [0.66, 0.91, 3.1, 4.8, 6.0], "optB88-vdW": [0.59, 0.93, 3.0, 4.7, 6.0], "RPBE": [0.53, 0.88, 3.4, 5.1, 6.3], "bonds_at_the_saddle": "C–H 1.27 Å", "log10_prefactor": 12.9}, {"step": "CH2CH* + H* → C2H4*", "times": "7/6", "rev-vdW-DF2": [-0.02, 0.58, 7.2, 8.3, 9.1], "r²SCAN+rVV10": [-0.04, 0.58, 7.2, 8.4, 9.1], "optB88-vdW": [-0.08, 0.58, 7.1, 8.3, 9.1], "RPBE": [-0.13, 0.57, 7.3, 8.4, 9.2], "bonds_at_the_saddle": "C–H 1.75 Å", "log10_prefactor": 13.4}, {"step": "C2H4* → C2H4(g)", "times": "7/6", "rev-vdW-DF2": [1.1, 1.1, 5.0, 7.0, 8.3], "r²SCAN+rVV10": [1.29, 1.29, 3.0, 5.3, 6.9], "optB88-vdW": [1.01, 1.01, 5.9, 7.8, 9.0], "RPBE": [0.24, 0.24, 13.0, 13.1, 13.1], "log10_prefactor": 16.7}, {"step": "Al* → Al(s)", "times": "7/5", "reaction_energy_eV": {"rev-vdW-DF2": 0.64, "r²SCAN+rVV10": 0.38, "optB88-vdW": 0.73, "RPBE": 0.31}}]}]}, "competing_reactions": {"fastest_steps_of_each_reactant_and_ligand": {"Ni(acac)2*": [{"step": "Ni(acac)2* → Ni(CH3C(O)CHC(CH2)O)(acac)* + H*", "rev-vdW-DF2": [-0.3, 0.44, 10.3, 10.9, 11.4], "r²SCAN+rVV10": [-0.62, 0.17, 13.0, 13.1, 13.1], "optB88-vdW": [-0.28, 0.49, 9.8, 10.5, 11.0], "RPBE": [-0.27, 0.43, 10.5, 11.1, 11.5], "bonds_at_the_saddle": "C–H 1.45 Å", "log10_prefactor": 14.8}, {"step": "Ni(acac)2* → Ni(acac)* + acac*", "values": "as above"}, {"step": "Ni(acac)2* + H* → Ni(acac)* + Hacac*", "note": "Its top is the highest of several saddles.", "rev-vdW-DF2": [0.78, 1.18, 0.7, 3.1, 4.9], "r²SCAN+rVV10": [0.92, 1.28, -0.3, 2.3, 4.2], "optB88-vdW": [0.71, 1.09, 1.6, 3.9, 5.5], "RPBE": [-0.58, 0.56, 7.3, 8.6, 9.5], "bonds_at_the_saddle": "Ni–O 2.45 Å, O–H 0.99 Å", "log10_prefactor": 13.6}, {"step": "Ni(acac)2* → Ni(acac)2(g)", "rev-vdW-DF2": [2.17, 2.17, -2.7, 1.5, 4.3], "r²SCAN+rVV10": [2.93, 2.93, -10.7, -5.2, -1.3], "optB88-vdW": [2.18, 2.18, -2.7, 1.4, 4.3], "RPBE": [-1.53, 0.0, 13.0, 13.1, 13.1], "log10_prefactor": 20.6}], "Al(CH3)3*": [{"step": "Al(CH3)3* → Al(CH3)* + 2 CH3*, with no saddle by assumption", "values": "as above"}, {"step": "Al(CH3)3* → Al(CH3)2* + CH3*", "note": "Its lowest proposed path had no saddle. Any further barrier is the height of a pose on that path over the lowest one.", "rev-vdW-DF2": [-0.44, 0.0, 12.9, 12.8, 12.6], "r²SCAN+rVV10": [-0.38, 0.0, 12.9, 12.8, 12.6], "optB88-vdW": [-0.37, 0.0, 12.5, 12.4, 12.4], "RPBE": [-0.39, 0.0, 12.3, 12.2, 12.2], "log10_prefactor": 12.8}, {"step": "Al(CH3)3* → Al(CH3)3(g)", "rev-vdW-DF2": [1.5, 1.5, 2.3, 5.0, 6.8], "r²SCAN+rVV10": [1.72, 1.72, -0.1, 3.0, 5.1], "optB88-vdW": [1.45, 1.45, 2.8, 5.4, 7.1], "RPBE": [0.16, 0.16, 13.0, 13.1, 13.1], "log10_prefactor": 18.1}], "acac*": [{"step": "acac* → CH3C(O)CHC(CH2)O* + H*", "rev-vdW-DF2": [-0.05, 0.72, 7.3, 8.4, 9.2], "r²SCAN+rVV10": [-0.11, 0.85, 5.8, 7.2, 8.2], "optB88-vdW": [0.0, 0.74, 7.0, 8.2, 9.0], "RPBE": [0.05, 0.65, 7.9, 8.9, 9.7], "bonds_at_the_saddle": "C–H 1.47 Å", "log10_prefactor": 14.7}], "CH3*": [{"step": "CH3* → CH2* + H*", "values": "as above"}, {"step": "CH3* → CH3(g)", "rev-vdW-DF2": [2.19, 2.19, -6.0, -2.0, 0.7], "r²SCAN+rVV10": [2.16, 2.16, -5.6, -1.8, 0.9], "optB88-vdW": [2.07, 2.07, -4.7, -1.0, 1.5], "RPBE": [1.49, 1.49, 1.4, 4.0, 5.9], "log10_prefactor": 17.2}]}, "the_precursor_alone": {"about": "One dose and purge of the precursor on the clean face at 400 °C, in rev-vdW-DF2's simulation.", "gases_given_off_less_taken_up_per_nm2": {"H2(g)": 11, "CO(g)": 6.3, "Ni(acac)2(g)": -1.6, "CH2CO(g)": 0.056}, "left_on_each_nm2": {"C2*": 4.7, "C*": 0.093}, "one_of_its_routes": "Ni(acac)2(g) → Ni(s) + 4 CO(g) + 7 H2(g) + 3 C2*", "steps": [{"step": "Ni(acac)2(g) → Ni(acac)2*", "values": "as above"}, {"step": "Ni(acac)2* → Ni(CH3C(O)CHC(CH2)O)(acac)* + H*", "values": "as above"}, {"step": "Ni(CH3C(O)CHC(CH2)O)(acac)* → Ni(acac)* + CH3C(O)CHC(CH2)O*", "rev-vdW-DF2": [0.56, 0.98, 3.1, 5.0, 6.2], "r²SCAN+rVV10": [0.72, 1.06, 2.3, 4.2, 5.6], "optB88-vdW": [0.54, 0.96, 3.4, 5.2, 6.4], "RPBE": [-0.55, 0.63, 6.8, 8.0, 8.8], "bonds_at_the_saddle": "Ni–O 2.53 Å", "log10_prefactor": 13.6}, {"step": "Ni(acac)* → Ni(CH3C(O)CHC(CH2)O)* + H*", "values": "as above"}, {"step": "Ni(CH3C(O)CHC(CH2)O)* → Ni* + CH3C(O)CHC(CH2)O*", "values": "as above"}, {"step": "CH3C(O)CHC(CH2)O* → CH2C(O)CHC(CH2)O* + H*", "times": "2", "values": "as above"}, {"step": "CH2C(O)CHC(CH2)O* → CH2C(O)CHCO* + CH2*", "times": "2", "values": "as above"}, {"step": "CH2C(O)CHCO* → CH2C(CH)O* + CO*", "times": "2", "values": "as above"}, {"step": "CH2C(CH)O* → CH2CO* + CH*", "times": "2", "rev-vdW-DF2": [-0.19, 0.53, 8.0, 9.0, 9.7], "r²SCAN+rVV10": [0.01, 0.6, 7.3, 8.4, 9.2], "optB88-vdW": [-0.16, 0.54, 7.9, 8.9, 9.6], "RPBE": [-0.27, 0.49, 8.5, 9.4, 10.0], "bonds_at_the_saddle": "C–C 1.92 Å", "log10_prefactor": 13.7}, {"step": "CH2CO* → CHCO* + H*", "times": "2", "rev-vdW-DF2": [-0.42, 0.43, 10.0, 10.6, 11.0], "r²SCAN+rVV10": [-0.39, 0.49, 9.4, 10.1, 10.6], "optB88-vdW": [-0.33, 0.55, 8.8, 9.6, 10.2], "RPBE": [-0.35, 0.49, 9.4, 10.0, 10.5], "bonds_at_the_saddle": "C–H 1.39 Å", "log10_prefactor": 14.4}, {"step": "CHCO* → CO* + CH*", "times": "2", "rev-vdW-DF2": [-0.83, 0.31, 10.2, 10.8, 11.2], "r²SCAN+rVV10": [-0.58, 0.49, 8.3, 9.2, 9.8], "optB88-vdW": [-0.88, 0.3, 10.3, 10.9, 11.2], "RPBE": [-0.91, 0.24, 10.9, 11.4, 11.7], "bonds_at_the_saddle": "C–C 1.80 Å", "log10_prefactor": 13.5}, {"step": "CO* → CO(g)", "times": "4", "rev-vdW-DF2": [2.01, 2.01, -4.7, -1.1, 1.4], "r²SCAN+rVV10": [2.03, 2.03, -4.9, -1.3, 1.2], "optB88-vdW": [1.93, 1.93, -3.9, -0.4, 2.0], "RPBE": [1.48, 1.48, 1.0, 3.6, 5.4], "log10_prefactor": 16.5}, {"step": "CH2* → CH* + H*", "times": "2", "values": "as above"}, {"step": "2 CH* → C2H2*", "times": "3", "values": "as above"}, {"step": "C2H2* → CHC* + H*", "times": "3", "rev-vdW-DF2": [0.31, 1.13, 2.9, 4.8, 6.1], "r²SCAN+rVV10": [0.29, 1.13, 2.9, 4.8, 6.2], "optB88-vdW": [0.34, 1.17, 2.4, 4.4, 5.8], "RPBE": [0.39, 1.24, 1.7, 3.9, 5.3], "bonds_at_the_saddle": "C–H 1.77 Å", "log10_prefactor": 14.7}, {"step": "CHC* → C2* + H*", "times": "3", "rev-vdW-DF2": [0.51, 1.3, 1.0, 3.1, 4.7], "r²SCAN+rVV10": [0.42, 1.28, 1.2, 3.3, 4.8], "optB88-vdW": [0.53, 1.35, 0.4, 2.6, 4.2], "RPBE": [0.57, 1.35, 0.4, 2.7, 4.3], "bonds_at_the_saddle": "C–H 1.46 Å", "log10_prefactor": 14.5}, {"step": "2 H* → H2*, with no saddle by assumption", "times": "7", "note": "Many starts of H2* fell apart as they relaxed on the learned potential PET-MAD, so the simulation lets it split and rejoin with no saddle, beside any path that has one. DFT didn't test that.", "reaction_energy_eV": {"rev-vdW-DF2": 0.82, "r²SCAN+rVV10": 0.85, "optB88-vdW": 0.79, "RPBE": 0.76}}, {"step": "H2* → H2(g)", "times": "7", "rev-vdW-DF2": [0.26, 0.26, 11.8, 12.2, 12.4], "r²SCAN+rVV10": [0.35, 0.35, 10.9, 11.4, 11.7], "optB88-vdW": [0.2, 0.2, 12.5, 12.7, 12.9], "RPBE": [0.0, 0.0, 13.0, 13.1, 13.1], "log10_prefactor": 14.4}, {"step": "Ni* → Ni(s)", "values": "as above"}]}, "by_thermodynamics": {"about": "Each reactant's most favourable overall reaction by itself or with the film, whatever its rate, among the calculated solids and this network's gases, by rev-vdW-DF2's free energy at 300 °C.", "Ni(acac)2": {"reaction": "Ni(acac)2(g) → Ni(s) + 9/2 C(s) + 2 CO2(g) + 7/2 CH4(g)", "electronic energy, and free energy at 200, 300 and 400 °C with each gas at 1 bar, in eV": {"rev-vdW-DF2": [-2.75, -5.83, -6.41, -6.97], "r²SCAN+rVV10": [-2.54, -5.63, -6.2, -6.77], "optB88-vdW": [-2.71, -5.79, -6.37, -6.93], "RPBE": [-3.05, -6.14, -6.71, -7.27]}, "agreement": "The functionals agree on the sign at 300 °C, where they differ by up to 0.51 eV, or 8% of its mean size."}, "Al(CH3)3": {"reaction": "3 Ni(s) + Al(CH3)3(g) → Ni3Al(s) + 3/4 C(s) + 9/4 CH4(g)", "electronic energy, and free energy at 200, 300 and 400 °C with each gas at 1 bar, in eV": {"rev-vdW-DF2": [-3.02, -3.35, -3.42, -3.49], "r²SCAN+rVV10": [-2.99, -3.32, -3.39, -3.46], "optB88-vdW": [-2.85, -3.18, -3.26, -3.32], "RPBE": [-2.82, -3.14, -3.22, -3.28]}, "agreement": "The functionals agree on the sign at 300 °C, where they differ by up to 0.20 eV, or 6% of its mean size."}}, "decomposition_in_the_gas": {"method": "Single points in Gaussian bases in our DFT code, on PBE0-D3(BJ) structures, for the single steps that a search with the learned potential OrbMol-v2 found likeliest. Saddles have transition-state theory's rates, and bonds that break without one a ceiling, from rejoining at every collision. The rates are for 10 Pa of the vapour in 100 Pa of N2, and are forward ones alone, so less is lost where the products rejoin. Surfaces, chains and routes of several steps aren't counted, and can be far faster. Against 5 measured rates of silanes' and aluminium alkyls' eliminations at high pressure, the rates were off by a mean factor of 18.1 in ωB97M-V, 19.8 in PBE0-D3(BJ) and 86.0 in r²SCAN-D4. As free-energy barriers, in ωB97M-V, 8 differences between them of over 0.2 eV (0.68 on average) were 29% off, and 100% had the right sign. So ωB97M-V missed our pass mark (tenfold, with differences under 50% off and 85% right in sign). No transition metal's rate was checked, nor the slowing at low pressure. These rates aren't in the simulation.", "Ni(acac)2": {"fastest_at_400_°C": "Ni(acac)2 → Ni(acac)(CH3) + CH3C(O)CHCO", "doubts": ["Some of these results are doubtful; see the notes after them."], "log10 of a ceiling on the calculated channels' forward rate per second at 200, 300 and 400 °C": {"ωB97M-V": [-10.2, -6.0, -3.0], "PBE0-D3(BJ)": [-9.4, -5.3, -2.4], "r²SCAN-D4": [-10.0, -4.3, -0.3], "ωB97M(2)": [-12.4, -6.2, -1.9], "CCSD(T)": [-10.5, -4.7, -0.6]}, "notes_on_the_results": {"doubts": ["The fastest channel, Ni(acac)2 → Ni(acac)(CH3) + CH3C(O)CHCO, needs a change of spin, so its real rate may be lower by many powers of ten.", "ωB97M-V's barrier of Ni(acac)2 → Ni(acac)(CH3) + CH3C(O)CHCO is 31 kJ/mol above CCSD(T)'s 192 (both electronic), so the main value is unsure."]}}, "Al(CH3)3": {"fastest_at_400_°C": "Al(CH3)3 → Al(CH3)2 + CH3", "log10 of a ceiling on the calculated channels' forward rate per second at 200, 300 and 400 °C": {"ωB97M-V": [-21.6, -14.8, -9.9], "PBE0-D3(BJ)": [-18.9, -12.6, -8.1], "r²SCAN-D4": [-17.6, -11.4, -7.1], "ωB97M(2)": [-21.1, -14.3, -9.6], "CCSD(T)": [-20.3, -13.7, -9.0]}}}}, "simulated_growth": {"about": "Simulated every 25 °C. Growth is the metal's atoms a nm² in the last cycle, and counts from 0.15. It's unlimited, as in chemical vapour deposition, if it's over 30 or if a dose of the precursor by itself still deposits over a quarter as much after 200 to 1,900 s of it, on the shared steps, which lack any traps or routes that this cycle's add. That deposit may then still be changing, by tenfold or more. What one reactant deposits otherwise is named at about that share, and etching is a net loss of the metal. Such rates assume an endless supply of gas. Self-limited growth needn't be saturated, since the cycle may clear the residues that stop a reactant by itself. A window is where growth is self-limited, the metal's share of the deposit is within 9 at.% of the film's, the precursor doesn't go on depositing with its residues, and no foreign solid is named. One is named only if it's favoured at the end of every dose (in unlimited growth, of the precursor's), among the elements and the incomplete set of compounds, nearly all binary, that were calculated. The face also has to hold over one atom a nm² of each of its foreign elements, even if only in whole ligands, so a solid may be favoured within a window too. Of several, the one that gains most for each of its atoms is named, though another may be more stable. All four functionals put every checked deposition from a halide, a carbonyl or RuO4 too far uphill, by about half of its enthalpy's mean size, so a lack of growth, or etching, may be false even where they agree.", "doubt": "With no Hubbard U, rev-vdW-DF2 forms NiO from its elements with a static energy of -1.50 eV, 40% less in size than r²SCAN+rVV10's -2.51, so it may miss an oxide. The precursor's carbon has no sink in the model's main runs, so any that stays shuts the face, and limits the growth by assumption. A lack of deposition by the precursor alone, or a window's upper end, is therefore no sign that it's stable. In the other limit, if its carbon can also become graphite with no barrier, which may be too easy, the precursor alone first goes on depositing at 225 °C in rev-vdW-DF2. Only bare C atoms and chains become graphite, so any other fragments can jam the face, and delay that by over 100 K.", "rev-vdW-DF2": {"outcomes": {"50 to 175 °C": "no growth of Ni, with solid C favoured", "200 to 225 °C": "no growth of Ni, with solid C favoured; the co-reactant by itself, from the clean face, goes on depositing its own metal", "250 to 650 °C": "the cycles deposit an excess of the co-reactant's metal, with solid C favoured; the co-reactant by itself, from the clean face, goes on depositing its own metal"}, "°C": [100, 150, 200, 250, 300, 350, 400], "Ni in a cycle": [0, 0, 0, 0, 0, 0, 0], "Al in a cycle": [0, 0.01, 0.14, 1.9, 16, 83, 200], "Ni from the precursor alone, with no sink for its carbon": [0, 0, 0, 0, 0, 0, 0], "Ni from the precursor alone, if its residues can form solids, and its carbon graphite, with no barrier": [0, 0, 0.069, 2.1, 30, 280, 1900], "atoms from Al(CH3)3 alone, in one dose after a long exposure of the clean face": [0, 0, 0.16, 2.0, 16, 83, 200], "still_changing_in_the_last_cycle": "150 °C", "C left in broken ligands by its first dose": [9.5, 9.5, 9.4, 9.0, 9.5, 9.5, 9.5], "at_225_°C_where_the_cycles_give_no_growth": {"left_on_each_nm2": {"Al*": 15, "Al(CH3)*": 8.3, "CHC*": 3.9, "C2*": 0.74}}}, "r²SCAN+rVV10": {"outcomes": {"50 to 200 °C": "no growth of Ni, with solid C favoured", "225 °C": "no growth of Ni, with solid C favoured; the co-reactant by itself, from the clean face, goes on depositing its own metal", "250 to 650 °C": "the cycles deposit an excess of the co-reactant's metal, with solid C favoured; the co-reactant by itself, from the clean face, goes on depositing its own metal"}, "°C": [100, 150, 200, 250, 300, 350, 400], "Ni in a cycle": [0, 0, 0, 0, 0, 0, 0], "Al in a cycle": [0, 0, 0.11, 1.2, 11, 59, 220], "Ni from the precursor alone, with no sink for its carbon": [0, 0, 0, 0, 0, 0, 0], "Ni from the precursor alone, if its residues can form solids, and its carbon graphite, with no barrier": [0, 0.014, 0.41, 8.4, 110, 990, 6300], "atoms from Al(CH3)3 alone, in one dose after a long exposure of the clean face": [0, 0, 0.11, 1.3, 11, 60, 220], "C left in broken ligands by its first dose": [8.1, 9.5, 9.5, 9.5, 9.5, 9.5, 9.5], "at_225_°C_where_the_cycles_give_no_growth": {"left_on_each_nm2": {"Al*": 15, "Al(CH3)*": 8.3, "CHC*": 3.3, "C2*": 1.1}}}, "optB88-vdW": {"outcomes": {"50 to 200 °C": "no growth of Ni, with solid C favoured", "225 °C": "no growth of Ni, with solid C favoured; the co-reactant by itself, from the clean face, goes on depositing its own metal", "250 to 650 °C": "the cycles deposit an excess of the co-reactant's metal, with solid C favoured; the co-reactant by itself, from the clean face, goes on depositing its own metal"}, "°C": [100, 150, 200, 250, 300, 350, 400], "Ni in a cycle": [0, 0, 0, 0, 0, 0, 0], "Al in a cycle": [0, 0, 0.1, 1.3, 11, 58, 140], "Ni from the precursor alone, with no sink for its carbon": [0, 0, 0, 0, 0, 0, 0], "Ni from the precursor alone, if its residues can form solids, and its carbon graphite, with no barrier": [0, 0.018, 0.35, 8.0, 100, 850, 5300], "atoms from Al(CH3)3 alone, in one dose after a long exposure of the clean face": [0, 0, 0.11, 1.4, 12, 58, 140], "C left in broken ligands by its first dose": [9.7, 9.5, 9.4, 9.4, 9.5, 9.5, 9.5], "at_225_°C_where_the_cycles_give_no_growth": {"left_on_each_nm2": {"Al*": 15, "Al(CH3)*": 8.3, "CHC*": 3.5, "C2*": 1.1}, "most_limiting_step": "C2H2* → C2H2(g), in the dose and purge of Al(CH3)3. Its barrier on the bare face is 2.65 eV. Made ten times faster both ways, it raises the growth a few cycles later from 2.3e-05 to 0.00062, the most of 20 tried that pile up no residue. Over the last 20 of 200 more cycles the mean growth is 0.00062 with that haste, and 2.3e-05 without."}}, "RPBE": {"outcomes": {"50 to 225 °C": "no growth of Ni, with solid C favoured", "250 °C": "no growth of Ni, with solid C favoured; the co-reactant by itself, from the clean face, goes on depositing its own metal", "275 to 650 °C": "the cycles deposit an excess of the co-reactant's metal, with solid C favoured; the co-reactant by itself, from the clean face, goes on depositing its own metal"}, "°C": [100, 150, 200, 250, 300, 350, 400], "Ni in a cycle": [0, 0, 0, 0, 0, 0, 0], "Al in a cycle": [0, 0, 0, 0.26, 2.7, 20, 82], "Ni from the precursor alone, with no sink for its carbon": [0, 0, 0, 0, 0, 0, 0], "Ni from the precursor alone, if its residues can form solids, and its carbon graphite, with no barrier": [0, 0, 0, 0, 0, 0, 0], "atoms from Al(CH3)3 alone, in one dose after a long exposure of the clean face": [0, 0, 0, 0.18, 2.6, 20, 82], "C left in broken ligands by its first dose": [0, 0, 0, 0, 0, 0, 0], "at_250_°C_where_the_cycles_give_no_growth": {"left_on_each_nm2": {"Al*": 15, "Al(CH3)*": 7.5, "CHC*": 1.5, "C2*": 1.4}}}, "rev-vdW-DF2, if every adsorbate crowds every other": {"50 to 250 °C": "no growth of Ni, with solid C favoured", "275 to 650 °C": "no growth of Ni, with solid NiAl favoured"}}, "one_simulated_cycle": {"about": "Cycle 4 of rev-vdW-DF2's simulation at 400 °C, on each nm². Only the largest amounts are given.", "doses": [{"dose": "Ni(acac)2", "gases_given_off_less_taken_up": {"H2(g)": 0.078, "C2H2(g)": 0.035}, "left_after_its_purge": {"Al*": 15, "Al(CH3)*": 8.1, "C2*": 4.7, "C*": 0.095}}, {"dose": "Al(CH3)3", "gases_given_off_less_taken_up": {"H2(g)": 620, "C2H2(g)": 310, "Al(CH3)3(g)": -200, "CH4(g)": 0.055, "CH3(g)": 0.039}, "left_after_its_purge": {"Al*": 15, "Al(CH3)*": 8.1, "C2*": 4.7, "C*": 0.094, "CHC*": 0.053}}]}, "simulated_window_up_to_400_°C": {"rev-vdW-DF2": "none", "r²SCAN+rVV10": "none", "optB88-vdW": "none", "RPBE": "none", "agreement": "No functional has one.", "rev-vdW-DF2, if every adsorbate crowds every other": "none"}}